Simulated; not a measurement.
{"formula": "Ga23O27N5", "space_group": "P1", "property": "spin–orbit splittings at the band edges", "method": {"name": "r²SCAN with spin–orbit coupling", "program": "dft", "known_error": "In our tests on 11 semiconductors with no atom heavier than tellurium, r²SCAN's split-off energies were typically 5% under the measured ones (in Carrier and Wei, arXiv:cond-mat/0403409), while its gaps are usually too narrow, and its spin splittings have had only one test against measurement (Sakano et al., arXiv:1205.3005)."}, "notes": ["The bands, and so the gap, were made self-consistent with spin–orbit coupling, with no atom moved.", "The remaining notes are on the crystal's structure and ground state.", "The gap in r²SCAN is typically 20 to 30% too narrow, by our tests."], "values": {"r²SCAN_gap_without_the_coupling_eV": 1.46, "r²SCAN_gap_with_the_coupling_eV": 1.46, "valence_top_at": "Γ", "conduction_bottom_at": "Γ", "valence_spin_splitting_meV": 0, "valence_spin_splitting_coefficient_α_eV_Å": "under 0.05", "conduction_spin_splitting_meV": 0, "conduction_spin_splitting_coefficient_α_eV_Å": "under 0.05"}, "structure": {"cell": {"a": 5.839, "b": 5.844, "c": 19.328, "alpha": 81.85, "beta": 82.25, "gamma": 60.54}, "sites": [["Ga", "1a", 0, 0, 0], ["Ga", "1a", -0.0018, 0.4653, 0.0952], ["Ga", "1a", 0.0207, 0.4673, 0.5949], ["Ga", "1a", 0.0227, 0.9689, 0.5958], ["Ga", "1a", 0.1503, 0.1083, 0.7293], ["Ga", "1a", 0.2293, 0.1891, 0.445], ["Ga", "1a", 0.2593, 0.7222, 0.3456], ["Ga", "1a", 0.2604, 0.7155, 0.8485], ["Ga", "1a", 0.2692, 0.2385, 0.2572], ["Ga", "1a", 0.3805, 0.3048, 0.9654], ["Ga", "1a", 0.4899, 0.4445, 0.6968], ["Ga", "1a", 0.496, 0.4615, 0.0919], ["Ga", "1a", 0.4978, 0.9711, 0.0945], ["Ga", "1a", 0.5055, 0.9758, 0.597], ["Ga", "1a", 0.5192, 0.5084, 0.5071], ["Ga", "1a", 0.6283, 0.5954, 0.2251], ["Ga", "1a", 0.7354, 0.6796, 0.9376], ["Ga", "1a", 0.7533, 0.7159, 0.3429], ["Ga", "1a", 0.7587, 0.2227, 0.3461], ["Ga", "1a", 0.7598, 0.2131, 0.8466], ["Ga", "1a", 0.7837, 0.7469, 0.7548], ["Ga", "1a", 0.8919, 0.8405, 0.4742], ["Ga", "1a", 0.9719, 0.9363, 0.1892], ["O", "1a", 0.0603, 0.0178, 0.9047], ["O", "1a", 0.0597, 0.0239, 0.4084], ["O", "1a", 0.0611, 0.5563, 0.4058], ["O", "1a", 0.0905, 0.5324, 0.9136], ["O", "1a", 0.177, 0.6444, 0.0408], ["O", "1a", 0.1775, 0.1596, 0.0371], ["O", "1a", 0.302, 0.2826, 0.1547], ["O", "1a", 0.3171, 0.8058, 0.6611], ["O", "1a", 0.3219, 0.2774, 0.6625], ["O", "1a", 0.3357, 0.7665, 0.1555], ["O", "1a", 0.433, 0.8931, 0.7851], ["O", "1a", 0.4425, 0.4082, 0.2872], ["O", "1a", 0.4534, 0.4118, 0.7918], ["O", "1a", 0.5636, 0.5141, 0.9089], ["O", "1a", 0.5663, 0.5275, 0.4076], ["O", "1a", 0.583, 0.029, 0.9075], ["O", "1a", 0.5999, 0.0204, 0.4077], ["O", "1a", 0.6815, 0.6494, 0.0408], ["O", "1a", 0.6992, 0.6696, 0.5361], ["O", "1a", 0.7006, 0.1434, 0.537], ["O", "1a", 0.7992, 0.3005, 0.157], ["O", "1a", 0.8039, 0.7701, 0.1566], ["O", "1a", 0.8164, 0.7921, 0.6542], ["O", "1a", 0.848, 0.2752, 0.6586], ["O", "1a", 0.9337, 0.3931, 0.7836], ["O", "1a", 0.9391, 0.9038, 0.2881], ["O", "1a", 0.9578, 0.9129, 0.7849], ["N", "1a", 0.1641, 0.6742, 0.5386], ["N", "1a", 0.1979, 0.1568, 0.5427], ["N", "1a", 0.4472, 0.8796, 0.2871], ["N", "1a", 0.6424, 0.1693, 0.0359], ["N", "1a", 0.9123, 0.4132, 0.2873]], "relaxed_in": "r²SCAN", "starting_structure": "a calculated one from the Alexandria database"}, "ground_state": {"method": "r²SCAN", "program": "dft", "energy_above_hull_meV_per_atom": 68, "magnetic_order": "none"}, "notes_on_the_results": {"notes": ["Without the coupling, neither edge is a threefold level that lies clear of the other bands, so no split-off energy is given.", "Spins at the valence edge: the band's two branches lie within 1 meV of each other. Near Γ they have no splitting that is linear in k, or one with a coefficient under 0.05 eV Å. The fit gives about 0.039, which is too small to be resolved here.", "Spins at the conduction edge: the band's two branches lie within 1 meV of each other. Near Γ they have no splitting that is linear in k, or one with a coefficient under 0.05 eV Å."]}, "run_times": {"this_property": ["r²SCAN+SOC single point with band energies (55 atoms, 16 k-points, with a search for the band edges over many further k-points): 4.6 min on 16 vCPUs (AMD EPYC)."]}}